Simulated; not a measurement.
{"formula": "PrOBr", "space_group": "P4/nmm", "property": "point defect", "of": {"defect": "Cl on O's site"}, "method": {"name": "HSE06 supercell at one k-point, with the atoms held where r²SCAN+rVV10 left them after a search in PBEsol, and corrected for its size", "program": "VASP 6.6.1, with our DFT code for the band gap and the permittivities, and pydefect 0.10.1 for the correction"}, "notes": ["Charges from +1 to −1 were calculated, in a supercell of 48 atoms whose images lie 11.0 Å apart. There, at one mean-value k-point, away from Γ, VASP relaxed ten defect structures with PBEsol, and then, with r²SCAN+rVV10, the best at each charge that the defect held. A relaxation stops, often at its first step in the second functional, once it is predicted to gain under 4 meV more in the first or 8 meV in the second, and that gain is counted. One that runs out of steps may have up to 50 meV left. The size correction (after Kumagai and Oba) uses a static permittivity of 10.6 to 13.8 by axis.", "Only the nearest neighbours are listed, so longer bonds may be left out.", "The remaining notes are on the crystal's structure and ground state.", "Pr is calculated as trivalent, with its 4f electrons held in the core, so their moment and levels are left out. Its PAW file is pslibrary's, regenerated with an added f projector that was set by agreement with VASP.", "Pr's filled 4f level can really lie above the anions' bands, and narrow the gap greatly.", "The gap in r²SCAN+rVV10 is usually too narrow, unless a real 4f level lies inside it."], "caution": "Some of these results are doubtful; see the notes after them.", "structure": {"origin_choice": 2, "cell": {"a": 4.107, "c": 7.364}, "sites": [["Pr", "2c", 0.25, 0.25, 0.1613], ["O", "2a", 0.75, 0.25, 0], ["Br", "2c", 0.25, 0.25, 0.636]], "relaxed_in": "r²SCAN+rVV10", "starting_structure": "a measured one from the Crystallography Open Database"}, "values": {"host_band_gap_eV": 5.53, "stable_charges": [1, 0], "further_charges_may_be_stable": true, "transition_levels": [{"charges": "+1/0", "above_valence_band_eV": 5.23, "below_conduction_band_eV": 0.3}]}, "ground_state": {"method": "r²SCAN+rVV10", "program": "our DFT code", "energy_above_hull_meV_per_atom": 0, "magnetic_order_without_4f_moments": "none"}, "notes_on_the_results": {"notes": ["VASP then ran HSE06 on three of the defect's structures and on the perfect cell, with the atoms held. Those are the states that were stable in r²SCAN or might become so, and the hybrid hasn't tested any other charge. The valence-band top is the perfect cell's highest level, moved by r²SCAN's step from its k-point to the true top, and the gap of 5.5 eV is HSE06's by our DFT code. The 4f electrons of Pr are held in the core, so any band edge, level or trapping that they would bring is left out.", "As the Fermi level rises through the gap, the defect's charge goes from +1 to 0. (+1/0) lies 5.23 eV above the valence-band top and 0.30 eV below the conduction-band bottom. No negative state was found to be stable in the gap (but no starting structure put a second electron into the first one's distortion).", "Counting from the valence-band top, the study from r²SCAN+rVV10's energies, in the same gap, has (+1/0) at 5.08 eV. That study's energy at a charge of 0 isn't plain r²SCAN's, whose self-interaction tends to spread a carrier. The trapped electron's energy is taken from its orbital, as calculated in the same structure without that carrier.", "At a charge of +1, it has 4 Pr at 2.68 Å and 4 O at 2.90 Å, where O had 4 Pr at 2.37 Å and 4 O at 2.90 Å. At a charge of 0, with one unpaired electron and 60% of the atoms' spin on one Pr, it has 4 Pr at 2.67 to 2.77 Å and 4 O at 2.86 to 2.96 Å, where O had 4 Pr at 2.37 Å and 4 O at 2.90 Å.", "With self-interaction taken out, the study in r²SCAN traps an electron 0.45 eV from the conduction-band bottom, at a charge of 0. Methods can differ by half an eV or more on such a carrier, even on one structure.", "At a charge of −1 the extra electrons spread widely from each of the search's usual starting structures that settled in PBEsol, whose conduction band lies too low. So three distorted starting structures were relaxed again at a k-point where that band lies 0.24 eV higher. None gave a settled structure with those electrons localised in the gap. A DX centre isn't ruled out.", "HSE06 often makes so wide a gap too narrow, by a few tenths of an eV or, in the widest, by over 2 eV, so levels may lie further from one edge or both than is given, and one just inside the true gap may be missed."], "on_the_method": {"known_error": "Twenty donors' levels were 0.13 eV from measured ones on average, but the eight deeper than 0.1 eV were 0.3 off and the worst 1.2."}}, "run_times": {"this_property": ["Our DFT code, r²SCAN single point, 2 runs (6 atoms): 6 s (64 k-points) and 9 s (294 k-points) on 4 vCPUs (AMD EPYC).", "Our DFT code, r²SCAN single point with band energies, 3 runs (6 atoms): from 5 s (144 k-points, bands at 4 k-points) to 8 s (64 k-points, bands at 66 k-points) on 4 vCPUs (AMD EPYC), summing to 20 s.", "Our DFT code, HSE06 single point with band energies (6 atoms, 75 k-points, bands at 3 k-points): 34 s on 16 vCPUs (AMD EPYC).", "Our DFT code, r²SCAN DFPT Γ-point phonons, permittivity and Born charges with their ground state (6 atoms, 64 k-points, 64-point k-mesh for the field's response in a reduced basis, 288-point k-mesh for the sum of the electric susceptibility): 91 s on 4 vCPUs (AMD EPYC).", "pydefect, finite-size charge corrections, 13 runs: 1 to 4 s each on 4 vCPUs (AMD EPYC), summing to 36 s.", "Its runs, timed or not, include those on the perfect crystal, and the semilocal search for the defect's structures."]}}